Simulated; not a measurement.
{"material": "amorphous Ge₂₇S₂₈Te₂₄Se₂₁", "family": "infrared chalcogenide glasses", "design": {"base": "Ge", "second": "Te", "second_percent": 24, "third": "S", "third_percent": 28, "fourth": "Se", "fourth_percent": 21}, "nominal_atomic_percent": {"Ge": 27.0, "S": 28.0, "Se": 21.0, "Te": 24.0}, "method": "One cell of this glass, which learned potentials quenched from the melt and DFT then relaxed. One cell's values scatter about the glass's. The melts were cooled under a load, which was chosen to bring six trial glasses near their measured densities. So fast a quench leaves more disorder than a real glass has, and the composition may really crystallise or unmix. VASP then calculated the cells in r²SCAN+rVV10 at one k-point, without spin. A cell counts as relaxed if no force is over 0.15 eV/Å. A learned potential proposes how the ions follow a strain or a field, and directions in which it slides are pinned. That can leave one cell's modulus a fifth too high. The moduli are Voigt's averages, an upper bound. Neighbours are counted within 0.4 Å of the sum of their covalent radii but not across four-membered rings, and their means are over the atoms. The mean bond length averages each kind of bond's median. The formation energy is from the elements' crystals and molecules, whose runs had their own cutoff and k-meshes, with no correction. The electrons' responses are plain r²SCAN's. The spectrum is of independent electrons on a finer mesh, with the empty bands raised by HSE06's shift. Tauc's line is fitted where α is 100,000 to 400,000 per cm. The index is at 1550 nm, from that spectrum alone. The index leaves out the defects' absorption, below the Tauc gap or under 0.25 eV in r²SCAN. A nearly gapless cell's index can be a fifth from the others'.", "check_against_measurements": {"summary": "Against measurements on chalcogenide films and glasses, this method's mean error, and its root-mean-square error in a change, were: density 3% low and 4% (32 cases, and 1 with no value); Young's modulus 14% low and 20% (32 cases); index 7% high and 11% (18 cases); dielectric constant κ 4% high and 24% (8 cases, and 2 with no value); Tauc gap 22% low and 29% (27 cases). Over amorphous materials of all sorts, they were 1% high and 2% for 50 bond lengths, and 1% high and 13% for 53 coordination numbers. Between like materials the Tauc gap did no better than predicting no change. There were too few cases to judge dielectric constant κ. No formation energy or thermal conductivity was compared.", "properties": {"density": {"bar": "met", "least_change_taken_as_resolved": "10%"}, "Young's modulus": {"bar": "missed, with an error in a change of 20%, against a bar of 13% and 44% for predicting no change", "least_change_taken_as_resolved": "22%"}, "refractive index": {"bar": "missed, with an error in a change of 11%, against a bar of 3.5% and 22% for predicting no change", "least_change_taken_as_resolved": "13%"}, "mean bond length": {"bar": "missed, with an error in a change of 2.7% among films, against a bar of 2% and 22% for predicting no change", "least_change_taken_as_resolved": "4%"}, "mean coordination number": {"bar": "missed, with an error in a change of 13% (15% among films), against a bar of 10% and 69% for predicting no change", "least_change_taken_as_resolved": "17%"}}, "failed": {"Tauc gap, between like materials": "an error in a change of 29%, against a bar of 9% and 24% for predicting no change"}}, "atoms_in_the_cell": {"Ge": 27, "S": 28, "Se": 21, "Te": 24}, "density_g_per_cm3": 3.944, "youngs_modulus_gpa": 14.919, "mean_coordination": 2.52, "mean_bond_length_angstrom": 2.397, "formation_energy_ev_per_atom": -0.15, "static_dielectric_constant": 10.043, "refractive_index": 2.648, "tauc_gap_ev": 1.156, "bulk_modulus_gpa": 11.2, "shear_modulus_gpa": 5.837, "electronic_dielectric_constant": 6.705, "hse06_gap_between_levels_at_gamma_ev": 1.493, "failures": [], "structure_from_the_learned_potential": {"cubic_cell_side_angstrom": 14.537, "positions_angstrom": {"Ge": [[9.982, 2.271, 6.72], [8.844, 13.176, 9.594], [6.12, 11.322, 10.877], [4.3, 4.953, 10.707], [1.718, 0.701, 4.911], [4.404, 7.728, 6.341], [9.203, 1.504, 10.146], [4.199, 1.832, 5.877], [10.255, 10.713, 7.206], [2.599, 1.97, 9.344], [11.969, 7.982, 7.87], [8.377, 0.753, 2.5], [14.191, 11.457, 11.807], [5.645, 4.685, 7.335], [2.108, 6.152, 12.807], [14.269, 9.727, 0.654], [13.838, 10.851, 8.282], [14.177, 4.649, 4.068], [13.186, 1.479, 6.059], [14.361, 0.59, 12.071], [7.283, 3.044, 4.776], [5.08, 9.45, 8.762], [1.718, 2.982, 1.999], [1.812, 13.178, 9.629], [13.966, 5.317, 0.638], [12.463, 4.598, 7.152], [2.615, 2.743, 13.204]], "S": [[9.649, 3.139, 8.727], [0.342, 0.353, 9.861], [5.186, 2.502, 7.777], [4.076, 8.453, 4.245], [3.869, 5.554, 6.319], [1.115, 4.153, 12.424], [10.401, 9.232, 8.865], [5.203, 2.647, 4.07], [11.234, 0.478, 6.409], [10.502, 0.045, 2.6], [14.076, 8.658, 8.297], [13.922, 9.563, 12.865], [14.32, 3.104, 0.894], [1.96, 0.855, 2.687], [5.378, 11.663, 8.785], [8.033, 1.37, 6.043], [12.849, 11.676, 10.06], [8.542, 2.987, 2.967], [13.272, 13.291, 12.771], [14.051, 5.752, 6.025], [10.789, 4.121, 5.723], [2.103, 2.551, 6.117], [10.661, 14.353, 10.142], [3.641, 14.215, 5.534], [7.353, 0.296, 9.756], [14.486, 14.227, 5.78], [1.811, 4.645, 3.474], [3.49, 3.338, 0.632]], "Se": [[3.776, 14.366, 9.266], [2.352, 5.617, 9.472], [8.508, 11.325, 11.015], [2.998, 8.863, 7.835], [6.3, 5.36, 9.511], [4.482, 6.08, 12.757], [4.286, 2.613, 11.426], [1.971, 11.713, 11.479], [12.355, 11.696, 6.657], [8.658, 12.426, 7.354], [7.52, 5.082, 5.946], [9.07, 2.925, 12.041], [13.573, 2.735, 8.033], [1.79, 0.549, 13.44], [6.518, 8.381, 7.187], [13.01, 6.137, 2.658], [13.317, 2.45, 3.891], [1.384, 11.834, 7.739], [11.846, 5.911, 8.999], [1.432, 7.3, 10.877], [5.458, 9.047, 11.064]], "Te": [[7.143, 12.591, 14.33], [5.062, 13.015, 12.541], [9.411, 9.392, 5.13], [7.531, 9.508, 13.88], [12.745, 11.248, 3.463], [5.476, 11.979, 2.255], [13.157, 12.344, 0.985], [9.575, 6.359, 2.03], [7.372, 0.967, 0.143], [10.961, 7.701, 0.046], [2.083, 11.219, 0.956], [12.219, 5.606, 13.295], [7.062, 5.872, 1.046], [10.613, 12.099, 14.263], [12.569, 2.41, 12.067], [10.15, 12.448, 3.816], [1.464, 6.973, 0.582], [10.294, 1.423, 13.688], [5.929, 8.375, 1.249], [1.468, 11.462, 3.655], [9.234, 10.66, 1.601], [7.011, 13.561, 4.013], [4.074, 10.852, 4.729], [11.681, 7.828, 5.278]]}}, "structure_relaxed_by_dft": {"cubic_cell_side_angstrom": 14.723, "positions_angstrom": {"Ge": [[10.114, 2.356, 7.046], [9.128, 13.258, 9.865], [6.703, 11.285, 11.579], [3.923, 5.16, 10.814], [1.682, 0.982, 5.015], [4.535, 8.148, 6.852], [9.302, 1.455, 10.407], [4.165, 2.157, 6.001], [10.503, 10.936, 7.11], [2.494, 1.896, 9.382], [12.218, 8.189, 7.707], [8.381, 0.927, 2.799], [14.359, 11.52, 11.487], [5.585, 4.958, 7.586], [1.518, 6.156, 12.835], [14.222, 9.735, 14.587], [14.151, 11.073, 7.924], [13.981, 4.623, 3.926], [13.329, 1.583, 6.268], [14.423, 0.463, 11.983], [7.4, 3.23, 5.177], [5.543, 9.515, 9.423], [1.365, 2.934, 1.87], [1.855, 13.305, 9.539], [13.667, 4.97, 0.461], [12.609, 4.758, 7.172], [2.264, 2.771, 13.229]], "S": [[9.833, 3.181, 9.081], [0.341, 0.306, 9.766], [5.079, 2.757, 7.957], [3.938, 9.039, 4.891], [3.963, 5.98, 6.471], [0.648, 4.088, 12.501], [10.796, 9.505, 8.806], [5.357, 2.967, 4.32], [11.405, 0.556, 6.759], [10.549, 0.407, 2.382], [14.374, 8.861, 7.951], [13.691, 9.59, 12.243], [14.128, 2.749, 0.846], [1.895, 0.941, 2.781], [5.734, 11.748, 9.606], [8.106, 1.508, 6.436], [13.205, 12.065, 9.654], [8.684, 3.133, 3.392], [13.445, 13.261, 12.622], [14.069, 5.829, 5.824], [10.855, 4.145, 5.896], [2.078, 2.942, 6.025], [10.86, 14.581, 10.405], [3.632, 0.01, 5.653], [7.542, 0.132, 9.942], [0.043, 14.61, 6.072], [1.401, 4.703, 3.225], [3.119, 3.348, 0.485]], "Se": [[3.827, 14.553, 9.383], [1.923, 5.547, 9.533], [9.073, 11.516, 11.471], [3.363, 8.922, 8.752], [6.03, 5.621, 9.815], [3.902, 6.322, 12.842], [4.01, 2.811, 11.526], [1.985, 11.831, 11.406], [12.593, 11.772, 6.26], [8.89, 12.576, 7.586], [7.63, 5.242, 6.415], [8.986, 2.856, 12.285], [13.797, 2.974, 8.127], [1.672, 0.497, 13.342], [6.752, 8.623, 7.556], [12.549, 5.782, 2.466], [13.312, 2.351, 4.03], [1.568, 12.004, 7.54], [12.135, 6.18, 8.971], [0.882, 7.243, 10.824], [6.255, 8.948, 11.616]], "Te": [[7.819, 12.548, 0.369], [5.629, 12.787, 13.376], [9.402, 9.55, 5.215], [7.96, 9.714, 0.034], [14.625, 10.871, 2.992], [5.916, 12.099, 2.908], [14.179, 12.514, 0.754], [9.22, 5.964, 1.574], [7.321, 1.055, 0.454], [10.703, 7.426, 14.468], [2.226, 9.696, 14.213], [11.919, 5.232, 13.285], [6.606, 6.299, 0.851], [11.468, 12.217, 0.019], [12.547, 2.159, 12.17], [11.267, 13.424, 3.876], [0.737, 6.927, 0.415], [10.019, 1.315, 14.012], [6.325, 8.821, 2.079], [2.477, 10.855, 2.024], [10.545, 11.174, 2.384], [7.337, 13.958, 4.523], [4.17, 11.453, 5.15], [11.662, 7.963, 5.162]]}}, "run_times": ["melt and quench on a learned NEP in LAMMPS, and an anneal on PET-MAD-S 1.6, 6 runs (100 atoms): 1,032 to 1,595 s each on 4 vCPUs (AMD EPYC).", "r²SCAN+rVV10 relaxation in VASP, 6 runs (100 atoms): 429 to 2,620 s each on 16 vCPUs (AMD EPYC, Intel Xeon).", "r²SCAN response to a field in VASP, 3 runs (100 atoms): 2,627 to 3,498 s each on 16 vCPUs (AMD EPYC).", "r²SCAN+rVV10 force constants in VASP, 3 runs (100 atoms): 672 to 1,426 s each on 16 vCPUs (AMD EPYC).", "r²SCAN+rVV10 elastic constants in VASP, 6 runs (100 atoms): 1,003 to 1,670 s each on 16 vCPUs (AMD EPYC).", "HSE06 levels in VASP, 4 runs (100 atoms): 185 to 414 s each on 16 vCPUs (AMD EPYC).", "r²SCAN optical spectrum in VASP, 4 runs (100 atoms): 540 to 724 s each on 16 vCPUs (AMD EPYC).", "r²SCAN response to a field in VASP, with no result: 8,017 s on 16 vCPUs (AMD EPYC)."]}